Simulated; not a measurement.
{"formula": "V4As3", "space_group": "C2/m", "property": "vacancy", "of": {"defect": "As vacancy", "site": ["As", "4i", 0.3643, 0, 0.0187], "charge": 0}, "method": {"name": "r²SCAN supercell, relaxed in a fixed cell", "program": "dft", "known_error": "In 25 pure metals the vacancy's energy was 0.3 eV from the measured one on average and up to 1.1 eV off; no alloy or metallic compound was checked, and of magnetic compounds only two oxides, whose O vacancies were 0.3 and 0.9 eV too high."}, "notes": ["It is in an antiferromagnetic supercell of 84 atoms that repeats every 9.5 Å.", "In the compound the chemical potential of As is at most its element's, and wherever it is lower, the vacancy costs less by as much.", "An element's sites are numbered in the order in which the structure lists them.", "The remaining notes are on the crystal's structure and ground state.", "r²SCAN can give a metal moments that are too large, or that the real one lacks, and can choose the wrong order.", "r²SCAN's large moments on V made several metals' volumes over 5% too large in our tests."], "values": {"formation_energy_with_its_atom_put_in_its_element_eV": 3.36, "the_same_with_no_atom_moved_eV": 3.47, "element_as": "black As (space group Cmce, not its usual form)", "change_of_net_moment_muB": 0.7}, "structure": {"cell": {"a": 13.839, "b": 3.375, "c": 9.47, "beta": 100.52}, "sites": [["V", "2a", 0, 0, 0], ["V", "2c", 0, 0, 0.5], ["V", "4i", 0.2217, 0, 0.1614], ["V", "4i", 0.3457, 0, 0.5575], ["V", "4i", 0.4374, 0, 0.2814], ["As", "4i", 0.0686, 0, 0.2652], ["As", "4i", 0.1834, 0, 0.6527], ["As", "4i", 0.3643, 0, 0.0187]], "relaxed_in": "r²SCAN", "starting_structure": "a measured one from the Crystallography Open Database"}, "ground_state": {"method": "r²SCAN", "program": "dft", "energy_above_hull_meV_per_atom": 0, "magnetic_order": "antiferromagnetic"}, "notes_on_the_results": {"notes": ["Of the sites that DFT relaxed, the cheapest is As3.", "Relaxing moves the nearest atoms: 6 V by between 0.04 Å inwards and 0.08 Å outwards.", "A learned potential (PET-OMat) gave DFT its first guesses. It also pushed the atoms around this vacancy to look for other minima, and the lowest that it reached in that way led DFT to the same energy as another starting structure. Also relaxed: As1 from its first guess, 0.25 eV higher (its largest move is V's 0.08 Å); As2 from its first guess, 0.54 eV higher (its largest move is V's 0.19 Å); As1 from a pushed guess, 0.61 eV higher (its largest move is V's 1.73 Å and its shortest new contact is V–V at 2.49 Å); As2 from a pushed guess, 0.73 eV higher. That comparison is only on the relaxation's coarser k-points."]}, "run_times": {"this_property": ["The learned potential PET-OMat, relaxations of a supercell with a vacancy (83 atoms, 3 defect positions): 44 s on 16 vCPUs (Intel Xeon).", "r²SCAN relaxation in a fixed cell, 7 runs (12 k-points, spin-polarised): from 2.2 min (83 atoms, 5 steps) to 14 min (83 atoms, 15 steps) on 16 vCPUs (AMD EPYC), summing to 38 min.", "r²SCAN single point, 6 runs (spin-polarised): from 13 s (28 atoms, 36 k-points) to 12 min (83 atoms, 120 k-points) on 16 vCPUs (AMD EPYC), summing to 19 min.", "Together these used 15 vCPU-hours.", "Its runs, timed or not, include those on the perfect crystal, but not any shared ones behind its element's energy."]}}